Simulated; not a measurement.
{"formula": "SrWON2", "space_group": "Pca2_1", "property": "electric field gradients and quadrupole couplings", "method": {"name": "r²SCAN", "program": "dft", "known_error": "In our tests on 74 crystals, 83 quadrupole couplings of various elements lay typically 10% from the measured ones, and within 25% four times in five, though small ones can be far off."}, "notes": ["The gradients are for atoms at rest. Vzz is the tensor's principal value of largest size. A coupling is the size of eQVzz/h, for the isotope's tabulated quadrupole moment Q (Stone, IAEA, INDC(NDS)-0833, 2021). A site's number counts its element's sites in the structure's order.", "Spin–orbit coupling is left out, which can move the gradients at and beside W. In our tests it moved some heavy elements' by next to nothing, and Bi's in Bi₂Se₃ by over half.", "We haven't compared a gradient at W with measurement, so the known error doesn't cover it.", "The remaining notes are on the crystal's structure and ground state.", "The gap in r²SCAN is typically 20 to 30% too narrow, by our tests."], "structure": {"cell": {"a": 5.558, "b": 5.577, "c": 8.393}, "sites": [["Sr", "4a", 0.2424, 0.2456, 0], ["W", "4a", 0.2363, 0.7381, 0.2396], ["O", "4a", 0.0441, 0.032, 0.2762], ["N", "4a", 0.0088, 0.4811, 0.7685], ["N", "4a", 0.2477, 0.7599, 0.0267]], "relaxed_in": "r²SCAN", "starting_structure": "a calculated one from the Open Quantum Materials Database"}, "values": {"sites": {"Sr": {"Vzz_1e21_V_per_m2": -2.82, "asymmetry": 0.4, "isotope": "87Sr", "quadrupole_coupling_size_MHz": 20.8, "highest_NQR_line_MHz": 3.43}, "W": {"Vzz_1e21_V_per_m2": 14.1, "asymmetry": 0.48}, "O": {"Vzz_1e21_V_per_m2": 5.88, "asymmetry": 0.28, "isotope": "17O", "quadrupole_coupling_size_MHz": 3.64, "highest_NQR_line_MHz": 1.07}, "N1": {"Vzz_1e21_V_per_m2": 2.7, "asymmetry": 0.17, "Vzz_axis": "at 88° to its shortest bond (to W)", "isotope": "14N", "quadrupole_coupling_size_MHz": 1.34, "highest_NQR_line_MHz": 1.06}, "N2": {"Vzz_1e21_V_per_m2": -2.92, "asymmetry": 0.62, "Vzz_axis": "towards a neighbouring W", "isotope": "14N", "quadrupole_coupling_size_MHz": 1.44, "highest_NQR_line_MHz": 1.31}}}, "ground_state": {"method": "r²SCAN", "program": "dft", "energy_above_hull_meV_per_atom": 6, "magnetic_order": "none"}, "notes_on_the_results": {"notes": ["By Löwdin's projections, N1's p orbital along the axis of Vzz holds 1.31 electrons, and the two across it 1.42 each on average; N2's p orbital along the axis of Vzz holds 1.42 electrons, and the two across it 1.34 each on average. These counts move charge from anions to cations, so they compare only between sites with like neighbours, and to about 0.03 electron. In our tests an imbalance of under 0.2 electron followed the gradient poorly.", "The remaining notes are on the crystal's structure and ground state.", "The crystal lies 6 meV per atom above another structure of this formula, one from OQMD in space group P1."]}, "run_times": {"this_property": ["r²SCAN single point with electric field gradients (20 atoms, 150 k-points): 33 s on 4 vCPUs (AMD EPYC).", "r²SCAN single point (20 atoms, 150 k-points): 45 s on 4 vCPUs (AMD EPYC).", "Together these used 5.2 vCPU-minutes."]}}